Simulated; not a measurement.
{"formula": "NaCe4S5", "space_group": "I4/m", "property": "band gap", "method": {"name": "HSE06, without phonons or spin–orbit coupling", "program": "dft", "known_error": "In our tests HSE06 left no gap in two magnets that are measured to have one of about 1 eV or more."}, "notes": ["The calculation keeps the crystal's symmetry, so it could miss a gap that needs orbitals or charges to order, or atoms to pair.", "The remaining notes are on the crystal's structure and ground state.", "r²SCAN leaves the 4f electron of trivalent Ce at the Fermi level, which can make an insulator a metal. A partly filled 4f shell has several states in r²SCAN, and a calculation can end in one that is up to 0.1 eV per atom above the lowest.", "r²SCAN can give a metal moments that are too large, or that the real one lacks, and can choose the wrong order."], "caution": "The crystal's structure or ground state is in some doubt; see the notes after the results.", "values": {"band_gap_eV": 0.0}, "structure": {"cell": {"a": 9.178, "c": 5.791}, "sites": [["Na", "2a", 0, 0, 0], ["Ce", "8h", 0.2013, 0.3984, 0], ["S", "2b", 0, 0, 0.5], ["S", "8h", 0.0989, 0.7004, 0]], "relaxed_in": "r²SCAN", "starting_structure": "a calculated one from the Alexandria database"}, "ground_state": {"method": "r²SCAN", "program": "dft", "energy_above_hull_meV_per_atom": 13, "band_gap_eV": 0.0, "magnetic_order": "ferrimagnetic", "kind_of_order_is_decided_in_this_method": false}, "notes_on_the_results": {"notes": ["Neither spin has a gap at the Fermi level in HSE06.", "The remaining notes are on the crystal's structure and ground state.", "The magnetic order is undecided, since the lowest states are too close to rank with confidence."]}, "run_times": {"this_property": ["HSE06 single point with band energies, 2 runs (20 atoms, 50 k-points, bands at 8 k-points, spin-polarised): 38 to 84 min each on 32 vCPUs.", "PBEsol+U single point, with its SCF unconverged (20 atoms, 9 k-points, spin-polarised): 8.8 min on 4 vCPUs (Intel Xeon 6975P-C).", "PBEsol+U single point, 2 runs (20 atoms, 9 k-points, spin-polarised): 52 s to 7.4 min each on 4 vCPUs.", "PBEsol+U search for the lowest filling of the orbitals (20 atoms, 9 k-points, spin-polarised, light settings): 2.3 min on 4 vCPUs (AMD EPYC 9R45).", "Together these used 66 vCPU-hours."]}}